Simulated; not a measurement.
{"formula": "PtOF2", "space_group": "Pca2_1", "property": "one free layer's structure and bands, and the energy to peel it off the crystal", "method": {"name": "r²SCAN+rVV10, with HSE06 for the gap that is marked so", "program": "dft", "known_error": "In our tests its exfoliation energies lay within the wide scatter of measurements for three crystals and 35% under the one measurement for a fourth, the gaps of 11 monolayers were on average a fifth narrower than tunnelling spectra give on a substrate (which itself narrows them), and the ionisation energies of three dichalcogenides were within 0.15 eV of the usual values on a substrate, so that with the narrow gaps their affinities came out 0.4 to 0.6 eV too large, while wide-gap BN's ionisation energy was 1.5 eV too small. Those tests were all without HSE06."}, "notes": ["The layer's other figures leave out spin–orbit coupling.", "The shortest contact between the crystal's layers is F–F.", "The layer was relaxed with about 14 Å of vacuum between its images, keeping its symmetry, and wasn't tested for distortions or unstable vibrations. Its cell is converged to about 0.3% by its stress, with any steps made between relaxations in fixed cells.", "The space group and the ground state are the bulk crystal's, as are the sizes of the errors in the later notes, though their warnings about the method hold for the layer too.", "The remaining notes are on the crystal's structure and ground state.", "With spin–orbit coupling a gap in r²SCAN+rVV10 is usually too narrow, so it needn't be nearer the real one than the gap without."], "caution": "Some of these results are doubtful; see the notes after them.", "values": {"exfoliation_energy_meV_per_Å2": 20.6, "exfoliation_energy_meV_per_atom": 31, "exfoliation_energy_from_a_better_stacking_meV_per_Å2": 21.0, "layer_band_gap_eV": 1.09, "layer_gap_is_direct": true, "layer_valence_top_at": "Γ", "layer_conduction_bottom_at": "Γ", "layer_band_gap_hse06_eV": 2.48, "layer_band_gap_with_spin_orbit_eV": 0.89, "layer_ionisation_energy_eV": 9.3, "layer_electron_affinity_eV": 8.22, "layer_magnetic_order": "none", "layer_thickness_between_outermost_nuclei_Å": 5.71, "layer_strain_when_freed_percent": 0.0, "layer_spacing_in_the_crystal_Å": 7.48, "shortest_contact_between_layers_Å": 2.64}, "structure": {"free_layer": {"layer_group_in_its_standard_setting": "pb2_1a", "cell": {"a": 4.895, "b": 4.938, "gamma": 90.0}, "columns": ["element", "x", "y", "height_Å"], "atoms": [["Pt", 0.5072, 0.5611, -1.217], ["Pt", 0.9928, 0.0611, -1.217], ["Pt", 0.0072, 0.5611, 1.217], ["Pt", 0.4928, 0.0611, 1.217], ["O", 0.6463, 0.2107, -0.537], ["O", 0.8537, 0.7107, -0.537], ["O", 0.1463, 0.2107, 0.537], ["O", 0.3537, 0.7107, 0.537], ["F", 0.6537, 0.4385, -2.853], ["F", 0.8463, 0.9385, -2.853], ["F", 0.1646, 0.3933, -2.0], ["F", 0.3354, 0.8933, -2.0], ["F", 0.6646, 0.3933, 2.0], ["F", 0.8354, 0.8933, 2.0], ["F", 0.1537, 0.4385, 2.853], ["F", 0.3463, 0.9385, 2.853]], "relaxed_in": "r²SCAN+rVV10"}, "bulk_crystal": {"cell": {"a": 4.895, "b": 7.478, "c": 4.938}, "sites": [["Pt", "4a", 0.007, 0.1625, 0], ["O", "4a", 0.1461, 0.0721, 0.3508], ["F", "4a", 0.1541, 0.3816, 0.1218], ["F", "4a", 0.1644, 0.7339, 0.1675]], "relaxed_in": "r²SCAN+rVV10", "starting_structure": "a calculated one from the Open Quantum Materials Database"}}, "ground_state": {"method": "r²SCAN+rVV10", "program": "dft", "energy_above_hull_meV_per_atom": 40, "magnetic_order": "none"}, "notes_on_the_results": {"notes": ["By an estimate from runs of rigid layers, the crystal would gain 0.4 meV/Å² by sliding its layers to another stacking.", "Where the edges lie is less sure than the gap, since other valleys may come close.", "In HSE06, by the DFT code, at the same positions and without spin–orbit coupling, the layer's gap is 2.48 eV, direct or nearly so. The crystal's gap in HSE06 is 2.42 eV.", "In the DFT code's r²SCAN+rVV10, the layer's gap is 0.89 eV with spin–orbit coupling and 1.09 eV without.", "The remaining notes are on the crystal's structure and ground state.", "In our tests on compounds of Rh, Ir, Pd, Pt or Au with oxygen or a halogen, so narrow a gap in r²SCAN+rVV10 was typically 45 to 65% narrower than HSE06's, which may itself be too wide."]}, "run_times": {"this_property": ["r²SCAN+rVV10 single point, 14 runs (16 atoms): from 15 s (25 k-points, cell with vacuum) to 34 s (100 k-points) on 4 vCPUs (AMD EPYC), summing to 5.2 min.", "r²SCAN+rVV10 single point, 12 runs (16 atoms, 100 k-points): 9 to 15 s each on 16 vCPUs (AMD EPYC), summing to 2.3 min.", "r²SCAN+rVV10 relaxation in a fixed cell, 3 runs (16 atoms, 25 k-points, cell with vacuum): from 10 s (5 steps) to 10 s (4 steps) on 16 vCPUs (AMD EPYC), summing to 30 s.", "r²SCAN+rVV10 single point with band energies, 2 runs (16 atoms, bands at 51 k-points, cell with vacuum): 14 s (25 k-points) and 21 s (24 k-points) on 16 vCPUs (AMD EPYC).", "r²SCAN+rVV10 single point with band energies, 2 runs (16 atoms, bands at 10 k-points, cell with vacuum): 24 s (24 k-points) and 26 s (25 k-points) on 4 vCPUs (AMD EPYC).", "HSE06 single point with band energies (16 atoms, 36 k-points, bands at 1 k-point): 34 s on 32 vCPUs (AMD EPYC).", "HSE06 single point (16 atoms, 96 k-points): 25 s on 16 vCPUs (AMD EPYC).", "r²SCAN+rVV10+SOC single point with band energies, 2 runs (16 atoms, 18 k-points, cell with vacuum): 18 s (bands at 11 k-points) and 20 s (with a search for the band edges over many further k-points) on 16 vCPUs (AMD EPYC).", "Together these used 1.9 vCPU-hours."]}}